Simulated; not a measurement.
{"formula": "Sr10Bi3Sb3", "space_group": "P-62m", "property": "electric field gradients and quadrupole couplings", "method": {"name": "r²SCAN+rVV10", "program": "dft", "known_error": "In our tests on 74 crystals, none a known magnet or with a U, 83 quadrupole couplings lay typically 10% from the measured ones, but small ones can be far off, and in four salts with nearly degenerate d orbitals Fe's Mössbauer splittings were mostly 1.6 to 3 times too large."}, "notes": ["The gradients are for atoms at rest. Vzz is the tensor's principal value of largest size. A coupling is the size of eQVzz/h, for the isotope's tabulated quadrupole moment Q (Stone, IAEA, INDC(NDS)-0833, 2021, and for Bi arXiv:2503.19488). A site's number counts its element's sites in the structure's order. The gradients are calculated with harder PAW data than usual, which can change the gradients at elements other than Bi by about a tenth.", "Spin–orbit coupling is left out, which can move the gradients at and beside Bi and Sb. In our tests it moved some heavy elements' by next to nothing, and Bi's in Bi₂Se₃ by over half.", "The gradients are those of the magnetic state, whose order, uneven filling of the orbitals or slight distortion can give a site a gradient or an asymmetry that the structure's symmetry forbids. Where it makes a site's atoms differ, the largest is given. An NQR line leaves out the hyperfine field of that order, which would split it."], "caution": "Some of these results are doubtful; see the notes after them.", "structure": {"cell": {"a": 9.597, "c": 7.429}, "sites": [["Sr", "3f", 0.2523, 0, 0], ["Sr", "3g", 0.7472, 0, 0.5], ["Sr", "4h", "1/3", "2/3", 0.2526], ["Bi", "3f", 0.6096, 0, 0], ["Sb", "3g", 0.3898, 0, 0.5]], "relaxed_in": "r²SCAN+rVV10", "starting_structure": "a calculated one from the Alexandria database"}, "values": {"sites": {"Sr1": {"Vzz_1e21_V_per_m2": -5.09, "asymmetry": 0.58, "isotope": "87Sr", "quadrupole_coupling_size_MHz": 37.5, "highest_NQR_line_MHz": 6.08}, "Sr2": {"Vzz_1e21_V_per_m2": -5.19, "asymmetry": 0.5, "isotope": "87Sr", "quadrupole_coupling_size_MHz": 38.3, "highest_NQR_line_MHz": 6.25}, "Sr3": {"Vzz_1e21_V_per_m2": 1.57, "asymmetry": 0.0, "isotope": "87Sr", "quadrupole_coupling_size_MHz": 11.6, "highest_NQR_line_MHz": 1.93}, "Bi": {"Vzz_1e21_V_per_m2": 13.4, "asymmetry": 0.68, "Vzz_axis": "along c", "isotope": "209Bi", "quadrupole_coupling_size_MHz": 137, "highest_NQR_line_MHz": 22.0}, "Sb": {"Vzz_1e21_V_per_m2": 5.28, "asymmetry": 0.82, "isotope": "121Sb", "quadrupole_coupling_size_MHz": 69.3, "highest_NQR_line_MHz": 18.9}}}, "ground_state": {"method": "r²SCAN+rVV10", "program": "dft", "energy_above_hull_meV_per_atom": 2, "magnetic_order": "ferromagnetic", "kind_of_order_is_decided_in_this_method": false}, "notes_on_the_results": {"notes": ["By Löwdin's projections, Bi's p orbital along the axis of Vzz holds 1.29 electrons, and the two across it 1.33 each on average. These counts move charge from anions to cations, so they compare only between sites with like neighbours, and to about 0.03 electron. In our tests an imbalance of under 0.2 electron followed the gradient poorly.", "At Sr1, Sr2, Sr3 and Sb, a coarser mesh of k-points may change the gradient by up to a quarter, or by 0.04 × 10²¹ V/m² where it is small.", "Where the asymmetry is near 1, Vzz's sign and axis say little.", "The remaining notes are on the crystal's structure and ground state.", "The magnetic order is undecided, since a rougher run with opposed spins, which are slight within the atomic spheres, ended near or below parallel spins and wasn't followed up. DFT often gives a metal weak moments that the real one lacks, so this one's may not be real."]}, "run_times": {"this_property": ["r²SCAN+rVV10 single point with electric field gradients, 2 runs (16 atoms, spin-polarised, 800 eV cutoff): 4.0 min (189 k-points) and 4.8 min (441 k-points) on 16 vCPUs (AMD EPYC).", "r²SCAN+rVV10 single point (16 atoms, 189 k-points, spin-polarised): 2.0 min on 16 vCPUs (AMD EPYC).", "Together these used 2.9 vCPU-hours."]}}